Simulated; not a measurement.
{"guest": "W", "face": "Al₃Ti(110)", "about": "W in place of Al, from the face inwards. That bears on whether it gathers at the face of a growing film of Al3Ti, or is buried in it. The face was cut from the crystal with a = 3.83, c = 8.61 Å, with Al outermost.", "method": "Plane-wave PAW DFT in VASP 6.6.1, with its usual datasets at 450 eV. rev-vdW-DF2 made the structures, from the proposals of the learned potential PET-MAD. RPBE, BEEF-vdW and r²SCAN+rVV10 are single points on those, with all lengths scaled to each one's own lattice. The face is an ideal one, in a small cell with no other defect, and energies are electronic unless they say otherwise. The slab is Al42Ti12, 10.8 Å thick with its lowest 18 atoms held, in a cell of 0.70 nm² by 24.3 Å. Its k-mesh is 3×3 for structures and 4×4 shifted for energies, which are extrapolated from a Gaussian smearing of 0.2 eV, and have a dipole correction. The slab's runs have no spin, and each state was tested for a magnet from one start in rev-vdW-DF2. Against rev-vdW-DF2's, lengths are +1.0% in RPBE, +0.1% in BEEF-vdW, -0.4% in r²SCAN+rVV10. The guest is counted from solid W, and the atom that it replaces from solid Al, which needn't be in equilibrium with this compound.", "search": "One Al atom was replaced in each of 4 of its planes, which belong to 2 unlike sublattices. Energies are compared within each. At each site, PET-MAD relaxed 32 starts up to 1.5 Å off the site, and DFT the lowest one or two that stayed within 2.4 Å of it and left the other atoms on theirs. Any structure in which whole planes of the film had slid was set aside, even if lower, since these values are for the unfaulted film. The guest may be lower between the atoms, on top of the face, or where a neighbour has filled the site, none of which is sought here, and nor is any barrier.", "known_errors": ["Our check against measurements, mostly quoted ones, had only lone atoms in pure metals, with no halogen and only two on a lattice site. It added the interstitials' zero-point energies. For the deepest H's energy against the enthalpy of solution in the bulk, in 14 cases (H), rev-vdW-DF2 was off by a mean 0.11 eV (24% of their mean size), and by 21% in the changes between them, which met our mark. The first figure is 42% in RPBE, 52% in BEEF-vdW and 23% in r²SCAN+rVV10. For the face's state against the deepest, beside the enthalpy of segregation, in 15 cases (C, S, Si and H), rev-vdW-DF2 was off by a mean 0.29 eV (23% of their mean size), and by 56% in the changes between them, which missed our mark. The first figure is 25% in RPBE, 25% in BEEF-vdW and 30% in r²SCAN+rVV10. Those on a lattice site were off by 0.70 eV (50%) and 0.75 eV (79%), against measurements that we had marked beforehand as weak.", "In random samples, the differences between a case's states and tops moved by a mean 0.01 eV (1% of their mean size) and at most 0.10 eV, in 174 cases, with two more k-points each way in rev-vdW-DF2. Lone atoms' formation energies then moved by a mean 0.01 eV (1% of their mean size) and at most 0.14 eV, in 171 cases. The Bader charges' grid wasn't tested.", "Our DFT code, a second code with its own datasets, differed on the energies between states and tops by a mean 0.02 eV (1% of their mean size) and at most 0.14 eV, in 122 cases, and in r²SCAN+rVV10 by a mean 0.02 eV (1% of their mean size) and at most 0.15 eV, in 122 cases. It didn't repeat the formation energies.", "On lattice sites, a larger slab moved those differences in rev-vdW-DF2 by a mean 0.11 eV (13% of their mean size) and at most 0.53 eV, in 18 cases, and the formation energies by a mean 0.09 eV (5% of their mean size) and at most 0.59 eV, in 20 cases.", "Between the atoms, a larger slab moved those differences in rev-vdW-DF2 by a mean 0.08 eV (4% of their mean size) and at most 0.37 eV, in 9 cases, and the formation energies by a mean 0.05 eV (4% of their mean size) and at most 0.20 eV, in 9 cases.", "With three times the starts, on the same potential, 1 of 119 states and 1 of 15 tops were new or over 0.05 eV lower."], "sites": [{"site_under_the_outermost_atoms_Å": 0.0, "sublattice": "A", "the_guest_lies": "in the site", "formation_energy_eV": {"rev-vdW-DF2": 2.53, "RPBE": 2.38, "BEEF-vdW": 2.45, "r²SCAN+rVV10": 2.7, "range": "0.32 eV, 13% of their mean size", "signs": "agree"}, "energy_over_that_at_5.4_Å_eV": {"rev-vdW-DF2": 1.01, "RPBE": 0.93, "BEEF-vdW": 0.94, "r²SCAN+rVV10": 1.11, "range": "0.18 eV, 18% of their mean size", "signs": "agree"}, "in_rev-vdW-DF2": {"move_off_the_site_Å": 0.11, "height_over_the_clean_face's_outermost_atoms_Å": -0.11, "nearest_neighbours_Å": {"Al": [2.57, 2.69, 2.69, 2.73, 2.73], "Ti": [2.67, 2.67]}, "bader_charge_e": -1.92, "largest_move_of_a_film_atom_Å": 0.12, "it_and_its_neighbours_Å": "W 0.00 0.00 -0.11; Al 0.00 0.00 -2.68; Ti 0.17 2.42 -1.22; Ti -0.17 -2.42 -1.22; Al -2.39 -1.22 0.10; Al 2.39 1.22 0.10; Al 2.22 -1.23 -1.11; Al -2.22 1.23 -1.11"}}, {"site_under_the_outermost_atoms_Å": 1.1, "sublattice": "B", "the_guest_lies": "in the site", "formation_energy_eV": {"rev-vdW-DF2": 0.95, "RPBE": 0.9, "BEEF-vdW": 0.93, "r²SCAN+rVV10": 0.97, "range": "0.07 eV, 7% of their mean size", "signs": "agree"}, "energy_over_that_at_4.0_Å_eV": {"rev-vdW-DF2": -0.16, "RPBE": -0.18, "BEEF-vdW": -0.18, "r²SCAN+rVV10": -0.19, "range": "0.03 eV, 17% of their mean size", "signs": "agree"}, "in_rev-vdW-DF2": {"move_off_the_site_Å": 0.22, "height_over_the_clean_face's_outermost_atoms_Å": -1.33, "nearest_neighbours_Å": {"Ti": [2.71, 2.72, 2.72], "Al": [2.78, 2.78, 2.78, 2.78, 2.85, 2.85, 2.85, 2.85]}, "bader_charge_e": -1.66, "largest_move_of_a_film_atom_Å": 0.12, "it_and_its_neighbours_Å": "W 0.00 0.00 -1.33; Ti 0.00 0.00 -4.04; Ti -2.40 -1.28 -1.26; Ti 2.41 1.27 -1.26; Al -2.13 1.18 0.01; Al 0.23 2.43 0.01; Al -0.22 -2.43 0.01; Al 2.14 -1.18 0.01; Al 0.21 2.52 -2.65; Al -2.20 1.25 -2.65; Al 2.20 -1.25 -2.65; Al -0.20 -2.52 -2.65"}}, {"site_under_the_outermost_atoms_Å": 4.0, "sublattice": "B", "the_guest_lies": "in the site", "formation_energy_eV": {"rev-vdW-DF2": 1.11, "RPBE": 1.08, "BEEF-vdW": 1.11, "r²SCAN+rVV10": 1.16, "range": "0.08 eV, 7% of their mean size", "signs": "agree"}, "in_rev-vdW-DF2": {"move_off_the_site_Å": 0.02, "height_over_the_clean_face's_outermost_atoms_Å": -3.95, "nearest_neighbours_Å": {"Ti": [2.71, 2.73, 2.73, 2.74], "Al": [2.83, 2.83, 2.83, 2.83, 2.87, 2.87, 2.87, 2.88]}, "bader_charge_e": -1.51, "largest_move_of_a_film_atom_Å": 0.07, "it_and_its_neighbours_Å": "W 0.00 0.00 -3.95; Ti 0.00 0.00 -6.66; Ti 2.41 1.28 -4.02; Ti -2.41 -1.28 -4.02; Ti 0.00 0.00 -1.21; Al 2.18 -1.22 -2.63; Al 0.22 2.49 -2.63; Al -2.18 1.22 -2.63; Al -0.22 -2.49 -2.63; Al -2.19 1.23 -5.35; Al 0.21 2.50 -5.35; Al -0.21 -2.50 -5.35; Al 2.19 -1.23 -5.35"}}, {"site_under_the_outermost_atoms_Å": 5.4, "sublattice": "A", "the_guest_lies": "in the site", "formation_energy_eV": {"rev-vdW-DF2": 1.52, "RPBE": 1.45, "BEEF-vdW": 1.51, "r²SCAN+rVV10": 1.6, "range": "0.15 eV, 10% of their mean size", "signs": "agree"}, "in_rev-vdW-DF2": {"move_off_the_site_Å": 0.03, "height_over_the_clean_face's_outermost_atoms_Å": -5.33, "nearest_neighbours_Å": {"Al": [2.72, 2.72, 2.72, 2.75, 2.85, 2.85, 2.85, 2.85], "Ti": [2.8, 2.81, 2.81, 2.81]}, "bader_charge_e": -2.2, "largest_move_of_a_film_atom_Å": 0.07, "it_and_its_neighbours_Å": "W 0.00 0.00 -5.33; Al 0.00 0.00 -2.61; Al 2.41 1.27 -5.34; Al -2.41 -1.27 -5.34; Al 0.00 0.00 -8.08; Ti 0.21 2.48 -4.03; Ti -0.21 -2.48 -4.03; Ti -2.16 1.22 -6.63; Ti 2.16 -1.22 -6.63; Al -2.18 1.22 -3.95; Al 0.21 2.48 -6.72; Al 2.18 -1.22 -3.95; Al -0.21 -2.48 -6.72"}}], "run_times": ["a search with the learned potential PET-MAD, 5 runs (54 atoms): 29 to 52 s each on 16 vCPUs (AMD EPYC).", "rev-vdW-DF2 single point on a slab in our DFT code, 5 runs (54 atoms): 19 to 32 s each on 16 vCPUs (AMD EPYC).", "r²SCAN+rVV10 single point on a slab in our DFT code, 5 runs (54 atoms): 45 to 58 s each on 16 vCPUs (AMD EPYC)."]}